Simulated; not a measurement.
{"formula": "TiCuSi2", "space_group": "I4/mmm", "property": "electric field gradients and quadrupole couplings", "method": {"name": "r²SCAN", "program": "dft", "known_error": "In our tests on 74 crystals, 83 quadrupole couplings of various elements lay typically 10% from the measured ones, and within 25% four times in five, though small ones can be far off."}, "notes": ["The gradients are for atoms at rest. Vzz is the tensor's principal value of largest size. A coupling is the size of eQVzz/h, for the isotope's tabulated quadrupole moment Q (Stone, IAEA, INDC(NDS)-0833, 2021). A site's number counts its element's sites in the structure's order."], "caution": "Some of these results are doubtful; see the notes after them.", "values": {"sites": {"Ti": {"Vzz_1e21_V_per_m2": 1.32, "asymmetry": 0.0, "isotope": "49Ti", "quadrupole_coupling_size_MHz": 7.91, "highest_NQR_line_MHz": 1.69}, "Cu": {"Vzz_1e21_V_per_m2": 1.83, "asymmetry": 0.0, "Vzz_axis": "along c", "isotope": "63Cu", "quadrupole_coupling_size_MHz": 9.75, "highest_NQR_line_MHz": 4.87}, "Si1": {"Vzz_1e21_V_per_m2": 3.43, "asymmetry": 0.82}, "Si2": {"Vzz_1e21_V_per_m2": 3.77, "asymmetry": 0.0}}}, "structure": {"cell": {"a": 3.6, "c": 16.927}, "sites": [["Ti", "4e", 0, 0, 0.1136], ["Cu", "4d", 0, 0.5, 0.25], ["Si", "4c", 0, 0.5, 0], ["Si", "4e", 0, 0, 0.3424]], "relaxed_in": "r²SCAN", "starting_structure": "a calculated one from the Alexandria database"}, "ground_state": {"method": "r²SCAN", "program": "dft", "energy_above_hull_meV_per_atom": 96, "magnetic_order": "none"}, "notes_on_the_results": {"notes": ["By Löwdin's projections, Cu's d orbitals hold 9.68 electrons, and dxy + dx²−y² − (dxz + dyz)/2 − dz² is +0.03, with z along the axis of Vzz. These counts move charge from anions to cations, so they compare only between sites with like neighbours, and to about 0.03 electron. A positive imbalance makes Vzz more positive, but uneven p orbitals, which aren't counted, often outweigh it.", "At Ti, Si1 and Si2, a coarser mesh of k-points may change the gradient by up to a quarter, or by 0.04 × 10²¹ V/m² where it is small.", "Where the asymmetry is near 1, Vzz's sign and axis say little.", "The remaining notes are on the crystal's structure and ground state.", "The crystal lies 96 meV per atom above another structure of this formula, one built by analogy with a form of HfCuSi₂, in space group P4/nmm."]}, "run_times": {"this_property": ["r²SCAN single point with electric field gradients (8 atoms, 3,888 k-points): 18 s on 16 vCPUs (Intel Xeon).", "r²SCAN single point with electric field gradients (8 atoms, 1,944 k-points): 31 s on 4 vCPUs (Intel Xeon).", "r²SCAN single point (8 atoms, 800 k-points): 33 s on 4 vCPUs (Intel Xeon).", "Together these used 9.1 vCPU-minutes."]}}